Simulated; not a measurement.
{"material": "amorphous Hf₄₀Ta₃₀Zr₃₀ oxide", "family": "optical oxide films and glasses", "design": {"base": "Hf", "second": "Ta", "second_percent": 30, "third": "Zr", "third_percent": 30, "fourth": null, "fourth_percent": 0}, "nominal_atomic_percent": {"Hf": 12.7, "O": 68.25, "Ta": 9.52, "Zr": 9.52}, "method": "The learned potential PET-MAD-S 1.6 cooled 6 melts of about 102 atoms (starting temperature 4400 to 4500 K) at 96 to 99 K/ps, with its pressure corrected to DFT's, to 45% of their starting temperature, and then to 300 K in a few ps. r²SCAN+rVV10 then relaxed each glass's atoms and volume at 0 K. Springs kept the hot anions from pairing. So fast a quench leaves more disorder than a real glass has, and the composition may really crystallise or unmix. VASP then calculated the cells in r²SCAN+rVV10 at one k-point, without spin. A cell counts as relaxed if no force is over 0.15 eV/Å. A learned potential proposes how the ions follow a strain or a field, and directions in which it slides are pinned. That can leave one cell's modulus a fifth too high. The moduli are Voigt's averages, an upper bound. Neighbours are counted within 1.32 times the cation's usual distance to its three nearest anions, and their means are over the cations. The mean bond length averages each kind of bond's median. The formation energy is from the elements' crystals and molecules, whose runs had their own cutoff and k-meshes, with no correction. The electrons' responses are plain r²SCAN's. The spectrum is of independent electrons on a finer mesh, with the empty bands raised by HSE06's shift. Tauc's line is fitted where α is 30,000 to 200,000 per cm, and no gap is given where it ends well below the cells' lowest transitions. The index is at 633 nm, from ε∞ in a finite field, with that spectrum's dispersion.", "check_against_measurements": {"summary": "Against measurements on dense films and bulk glasses of oxides and oxynitrides, this method's mean error, and its root-mean-square error in a change, were: density 1% low and 5% (45 cases); Young's modulus 18% low and 21% (29 cases); index 1% high and 3% (34 cases); dielectric constant κ 3% low and 37% (76 cases); Tauc gap 13% low and 23% (31 cases, and 1 with no value). Over amorphous materials of all sorts, they were 1% high and 2% for 50 bond lengths, and 1% high and 13% for 53 coordination numbers. No formation energy or thermal conductivity was compared.", "properties": {"density": {"bar": "met", "least_change_taken_as_resolved": "12%"}, "Young's modulus": {"bar": "missed, with an error in a change of 21% (23% among films), against a bar of 11% and 64% for predicting no change", "least_change_taken_as_resolved": "26%"}, "refractive index": {"bar": "missed, with an error in a change of 4.1% among films, against a bar of 3.5% and 19% for predicting no change", "least_change_taken_as_resolved": "7%"}, "dielectric constant κ": {"bar": "missed, with an error in a change of 37% (45% among films), against a bar of 15% and 90% for predicting no change", "least_change_taken_as_resolved": "57%"}, "Tauc gap": {"bar": "missed, with an error in a change of 23%, against a bar of 9% and 39% for predicting no change", "least_change_taken_as_resolved": "26%"}, "mean bond length": {"bar": "missed, with an error in a change of 2.7% among films, against a bar of 2% and 22% for predicting no change", "least_change_taken_as_resolved": "4%"}, "mean coordination number": {"bar": "missed, with an error in a change of 13% (15% among films), against a bar of 10% and 69% for predicting no change", "least_change_taken_as_resolved": "17%"}}}, "known_limit": "In the comparison with measurements, five of nine films with much La or Zr had a calculated κ of 1.6 to 1.8 times the measured one, though two of LaLuO₃ had a third too little. So a rise in κ that comes from adding either may not be real.", "density_g_per_cm3": {"mean": 7.777, "standard_error": 0.09, "cells": 6}, "youngs_modulus_gpa": {"mean": 137.552, "standard_error": 10.407, "cells": 6}, "refractive_index": {"mean": 2.129, "standard_error": 0.016, "cells": 4}, "static_dielectric_constant": {"mean": 20.84, "standard_error": 0.927, "cells": 4}, "tauc_gap_ev": {"mean": 4.902, "standard_error": 0.047, "cells": 4}, "mean_coordination": {"mean": 6.318, "standard_error": 0.052, "cells": 6}, "mean_bond_length_angstrom": {"mean": 2.084, "standard_error": 0.004, "cells": 6}, "formation_energy_ev_per_atom": {"mean": -3.478, "standard_error": 0.011, "cells": 6}, "reuss_lower_bound_on_youngs_modulus_gpa": 123.995, "neighbours": {"Hf": {"O": {"number": 6.513, "median_distance_angstrom": 2.119}}, "O": {"Hf": {"number": 1.212, "median_distance_angstrom": 2.119}, "Ta": {"number": 0.811, "median_distance_angstrom": 1.977}, "Zr": {"number": 0.916, "median_distance_angstrom": 2.13}}, "Ta": {"O": {"number": 5.862, "median_distance_angstrom": 1.977}}, "Zr": {"O": {"number": 6.508, "median_distance_angstrom": 2.13}}}, "spectrum": {"note": "Near and below the gap it includes the defect states that so fast a quench leaves.", "photon_energy_ev": [3.9, 4.4, 4.9, 5.4, 5.9, 6.4, 6.9, 7.4, 7.9], "epsilon_2": [0.0, 0.0, 0.041, 0.435, 1.532, 3.467, 4.802, 5.345, 5.347]}, "notes_on_the_results": {"remarks": ["HSE06's highest filled and lowest empty levels at Γ, which may be a defect's, lie 4.84, 4.75, 4.96, 4.92 eV apart in the cells. It puts the six levels on each side of the gap 1.09 eV further apart, on average, than r²SCAN does.", "Tauc's line is fitted to the cells' mean r²SCAN spectrum of independent electrons, raised by that much, where α is 30,000 to 200,000 cm⁻¹. α first reaches 10,000 cm⁻¹ at 5.05 eV and 100,000 cm⁻¹ at 5.70 eV.", "The cells' own indices are 2.115, 2.137, 2.168, 2.094, and those cells' mean density is 7.752 g/cm³."]}, "run_times": ["melt and quench on the learned potential PET-MAD-S 1.6 (with VASP's single points, to correct its pressure), 6 runs (97 to 104 atoms): 7,730 to 11,107 s each on 4 vCPUs (AMD EPYC).", "r²SCAN+rVV10 relaxation in VASP, 6 runs (97 to 104 atoms): 502 to 1,584 s each on 16 vCPUs (AMD EPYC, Intel Xeon).", "r²SCAN response to a field in VASP, 4 runs (101 to 104 atoms): 1,730 to 3,017 s each on 16 vCPUs (AMD EPYC, Intel Xeon).", "r²SCAN+rVV10 force constants in VASP, 4 runs (101 to 104 atoms): 841 to 1,089 s each on 16 vCPUs (AMD EPYC).", "r²SCAN+rVV10 elastic constants in VASP, 6 runs (97 to 104 atoms): 1,134 to 2,116 s each on 16 vCPUs (AMD EPYC).", "HSE06 levels in VASP, 4 runs (101 to 104 atoms): 300 to 462 s each on 16 vCPUs (AMD EPYC).", "r²SCAN optical spectrum in VASP, 4 runs (101 to 104 atoms): 857 to 1,248 s each on 16 vCPUs (AMD EPYC)."]}